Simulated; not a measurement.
{"formula": "Rb2VTe2S", "space_group": "P-1", "property": "Bader charges", "method": {"name": "r²SCAN+rVV10, with Bader's analysis of the density", "program": "our DFT code", "known_error": "In our tests on over 100 crystals, our DFT code's and VASP's mean charges of an element differed by 0.01 e in the median, and by about 0.3 e at most, in perchlorates, where our DFT code's match a calculation with all the electrons."}, "notes": ["Sites are numbered by element in the order of the structure's list, and are given only where an element's atoms differ by 0.05 e or more.", "A Bader charge is not an oxidation state: in a salt it's usually smaller, and in an alloy it also counts how the atoms share the space.", "Our own script averages the atoms' charges, and gives any maximum of the density on a bond between two like atoms of a non-metal or metalloid to those atoms.", "The values leave out spin–orbit coupling.", "The remaining notes are on the crystal's structure and ground state.", "Without spin–orbit coupling, a narrow gap in r²SCAN+rVV10 of a compound of Sb, Te, Hg or Tl can be too wide as well as too narrow."], "values": {"mean_charges_e": {"Rb": 0.8, "V": 1.31, "Te": -0.94, "S": -1.03}, "charges_of_unlike_sites_e": {"Te1": -0.97, "Te2": -0.92}, "mean_basin_volumes_Å3": {"Rb": 30.1, "V": 11.7, "Te": 56.6, "S": 34.8}}, "structure": {"cell": {"a": 7.319, "b": 7.844, "c": 8.868, "alpha": 76.21, "beta": 68.84, "gamma": 69.28}, "sites": [["Rb", "2i", 0.0817, 0.1719, 0.1706], ["Rb", "2i", 0.3414, 0.5809, 0.3172], ["V", "2i", 0.3914, 0.0415, 0.6527], ["Te", "2i", 0.1604, 0.3522, 0.7294], ["Te", "2i", 0.3949, 0.8131, 0.9019], ["S", "2i", 0.2925, 0.9459, 0.4863]], "relaxed_in": "r²SCAN+rVV10", "starting_structure": "a calculated one from the Open Quantum Materials Database"}, "ground_state": {"method": "r²SCAN+rVV10", "program": "our DFT code", "energy_above_hull_meV_per_atom": 68, "magnetic_order": "none"}, "run_times": {"this_property": ["Our DFT code, r²SCAN+rVV10 single point with Bader charges (12 atoms, 100 k-points): 31 s on 16 vCPUs (Intel Xeon)."]}}